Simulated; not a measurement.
{"formula": "Ca2PdAuAs2", "space_group": "P-6m2", "property": "Mössbauer parameters", "of": {"nucleus": "197Au"}, "method": {"name": "r²SCAN", "program": "dft", "known_error": "Those of linear gold(I) were 11 to 38% too small, and those of square-planar gold(III) up to 1.9 mm/s off, most of all where the measured one is near zero."}, "notes": ["Spin–orbit coupling is left out, which can move the gradients at and beside Au. In our tests it moved some heavy elements' by next to nothing, and Bi's in Bi₂Se₃ by over half.", "The line was fitted to shifts from −1.47 to +2.45 mm/s, so one outside that range may be further off."], "values": {"sites": {"Au": {"isomer_shift_mm_per_s": null, "quadrupole_splitting_mm_per_s": 3.85, "Vzz_1e21_V_per_m2": 36.3, "asymmetry": 0, "Vzz_axis": "along c"}}}, "structure": {"cell": {"a": 4.302, "c": 8.229}, "sites": [["Ca", "2g", 0, 0, 0.2401], ["Pd", "1c", "1/3", "2/3", 0], ["Au", "1f", "2/3", "1/3", 0.5], ["As", "1d", "1/3", "2/3", 0.5], ["As", "1e", "2/3", "1/3", 0]], "relaxed_in": "r²SCAN", "starting_structure": "a calculated one from the Open Quantum Materials Database"}, "ground_state": {"method": "r²SCAN", "program": "dft", "energy_above_hull_meV_per_atom": 0, "magnetic_order": "none"}, "notes_on_the_results": {"notes": ["The parameters are for atoms at rest. Velocities are for the γ ray of 77.3 keV. The splitting has the sign of eQVzz, for the ground level's tabulated quadrupole moment Q of +547 mb (Stone, IAEA, INDC(NDS)-0833, 2021).", "At Au the isomer shift comes out as +3.47 mm/s.", "By Löwdin's projections in the DFT code, Au's d orbitals hold 9.63 electrons, and dxy + dx²−y² − (dxz + dyz)/2 − dz² is −0.09, with z along the axis of Vzz. These counts move charge from anions to cations, so they compare only between sites with like neighbours, and to about 0.03 electron. A positive imbalance makes Vzz more positive, but uneven p orbitals, which aren't counted, often outweigh it.", "The isomer shift is against a source in Pt, from the density at the nucleus by a straight line that is fitted to the measured shifts of 12 sites. It misses those by nearly a fifth of their range, so the shift isn't given as a value."]}, "run_times": {"this_property": ["r²SCAN single point with electric field gradients (6 atoms, 3,610 k-points): 2.3 min on 4 vCPUs (Intel Xeon).", "r²SCAN single point with electric field gradients on a coarser k-mesh as a check (6 atoms, 1,800 k-points): 23 s on 4 vCPUs (Intel Xeon).", "r²SCAN single point (6 atoms, 864 k-points): 20 s on 4 vCPUs (AMD EPYC).", "Together these used 12 vCPU-minutes."]}}